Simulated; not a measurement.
{"formula": "K3Cr2P3S12", "space_group": "P2_1/c", "property": "a calculation that gave no result", "of": "the gap in a hybrid made for molecules, with unscreened exchange at long range", "method": {"name": "a long-range corrected hybrid, starting from the crystal as relaxed in r²SCAN+rVV10", "program": "dft", "settings": {"hybrid": "CAM-B3LYP"}, "in_general": "CAM-B3LYP (Yanai et al., 2004) and LC-ωPBE (Vydrov and Scuseria, 2006) lack a crystal's screening. Spin–orbit coupling and zero-point motion are left out. Allowing for those, in our tests CAM-B3LYP's gaps were 1 to 3 eV too wide in semiconductors and main-group oxides, and LC-ωPBE's 4 to 5, reaching 5 and 7 with partly filled d shells. CAM-B3LYP was within about 1 eV in alkali halides and alkaline-earth fluorides. The DFT code gives the levels and the moments. Our own scripts find the band edges, taking levels between the k-mesh's points from a like hybrid of shorter range."}, "notes": ["Its times may leave out other runs that it had begun."], "structure": {"cell": {"a": 9.711, "b": 11.987, "c": 19.288, "beta": 113.69}, "sites": [["K", "4e", 0.1938, 0.1324, 0.1998], ["K", "4e", 0.2786, 0.0723, 0.5455], ["K", "4e", 0.2996, 0.0742, 0.8813], ["Cr", "4e", 0.2394, 0.7249, 0.7911], ["Cr", "4e", 0.2261, 0.7169, 0.6028], ["P", "4e", 0.0268, 0.1801, 0.3522], ["P", "4e", 0.2471, 0.7444, 0.4491], ["P", "4e", 0.4867, 0.6216, 0.7468], ["S", "4e", 0.0621, 0.6553, 0.6667], ["S", "4e", 0.0571, 0.6262, 0.0719], ["S", "4e", 0.0845, 0.6117, 0.2527], ["S", "4e", 0.1156, 0.6492, 0.8669], ["S", "4e", 0.1202, 0.6299, 0.477], ["S", "4e", 0.2476, 0.1714, 0.3877], ["S", "4e", 0.2915, 0.1142, 0.7114], ["S", "4e", 0.3918, 0.6797, 0.4061], ["S", "4e", 0.3827, 0.553, 0.6405], ["S", "4e", 0.3741, 0.684, 0.0507], ["S", "4e", 0.3973, 0.7147, 0.2272], ["S", "4e", 0.3935, 0.5593, 0.8171]], "relaxed_in": "r²SCAN+rVV10", "starting_structure": "a measured one from the Crystallography Open Database"}, "notes_on_the_results": {"notes": ["It was stopped before it finished."]}, "run_times": {"this_calculation": ["CAM-B3LYP single point, 2 runs (80 atoms, 4 k-points, spin-polarised): 59 to 69 min each on 32 vCPUs (AMD EPYC).", "The DFT code, double-range-separated hybrid single point with band energies, unfinished, 2 runs (80 atoms, 4 k-points, bands at 2 k-points, spin-polarised): 10 to 15 h each on 32 vCPUs (AMD EPYC).", "PBEsol+U single point (80 atoms, 2 k-points, spin-polarised): 15 s on 16 vCPUs (AMD EPYC).", "Together these used 868 vCPU-hours."]}}